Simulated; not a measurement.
{"formula": "Ag2BiF6", "space_group": "C2/m", "property": "band gap and magnetic moments under pressure", "method": {"name": "r²SCAN, from cells of slightly less and more volume with the shape and atoms relaxed, at 0 K", "program": "dft", "known_error": "In our tests of r²SCAN on nine mostly stiff crystals without moments, the gap's dE/d ln V was on average 1.0 eV from the measured one and its dE/dP 7 meV per GPa, though a soft crystal's error per GPa can be many times that, and those tests say nothing of a magnet's slopes."}, "notes": ["The slopes leave out spin–orbit coupling, which can change them.", "The remaining notes are on the crystal's structure and ground state.", "r²SCAN can choose the wrong magnetic order, or give one to a crystal that really has none."], "caution": "Some of these results are doubtful; see the notes after them.", "structure": {"cell": {"a": 12.197, "b": 4.108, "c": 7.295, "beta": 125.22}, "sites": [["Ag", "4i", 0.1752, 0, 0.6228], ["Bi", "2a", 0, 0, 0], ["F", "4i", 0.0265, 0, 0.7049], ["F", "4i", 0.2109, 0, 0.3397], ["F", "4i", 0.3804, 0, 0.9551]], "relaxed_in": "r²SCAN", "starting_structure": "a calculated one from the Alexandria database"}, "values": {"gap_slope_with_pressure_meV_per_GPa": 19.7, "gap_slope_with_log_volume_eV": -1.15, "least_direct_gap_slope_with_log_volume_eV": -1.15, "log_moment_slope_with_log_volume": 0.05, "hydrostatic_bulk_modulus_GPa": 58.3}, "ground_state": {"method": "r²SCAN", "program": "dft", "energy_above_hull_meV_per_atom": 70, "band_gap_eV": 0.35, "band_gap_with_spin_orbit_eV": 0.34, "magnetic_order": "ferromagnetic", "kind_of_order_is_decided_in_this_method": false}, "notes_on_the_results": {"notes": ["With 1% less and more volume (steps of 0.01 in ln V), and the shape and atoms relaxed, in the same magnetic order, the pressure changes by +0.60 and −0.57 GPa, which is a bulk modulus of 58.3 GPa. Each 1% of volume changes a by 0.20%, b by 0.56% and c by 0.30%, and the angles too.", "The r²SCAN gap changes by +11 meV when squeezed and by −12 meV when stretched, so dE/d ln V is −1.15 eV and dE/dP is 19.7 meV per GPa.", "The gap stays direct, so the least direct gap has nearly the same slope.", "The integral of the spin density's size, which is 0.12 μB per atom, changes by −0.05% when squeezed and by +0.05% when stretched, so d ln m/d ln V is 0.05. The net moment doesn't change.", "In this method a strain lowers the structure's energy, so it is mechanically unstable, and these results are for it with its symmetry kept.", "The remaining notes are on the crystal's structure and ground state.", "The magnetic order is undecided, since the lowest states are too close to rank with confidence.", "The gap depends on the order: in r²SCAN and on the same k-points, another state, with opposed spins and no net moment, has a gap that is 0.11 eV wider.", "Without a U, the gap in r²SCAN of a compound with moments on an open d shell can be several times too narrow."]}, "run_times": {"this_property": ["r²SCAN relaxation in a fixed cell, 7 runs (9 atoms, 270 k-points, spin-polarised): from 15 s (1 step) to 45 s (4 steps) on 16 vCPUs (Intel Xeon), summing to 3.1 min.", "r²SCAN single point with band energies, 3 runs (9 atoms, 270 k-points, spin-polarised): from 9 s (bands at 77 k-points) to 15 s (bands at 76 k-points) on 16 vCPUs, summing to 38 s.", "Together these used 60 vCPU-minutes."]}}